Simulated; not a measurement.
{"formula": "FeNi6Rh", "space_group": "P-6m2", "property": "Bader charges", "method": {"name": "r²SCAN, with Bader's analysis of the density", "program": "our DFT code", "known_error": "In our tests on over 100 crystals, our DFT code's and VASP's mean charges of an element differed by 0.01 e in the median, and by about 0.3 e at most, in perchlorates, where our DFT code's match a calculation with all the electrons."}, "notes": ["A Bader charge is not an oxidation state: in a salt it's usually smaller, and in an alloy it also counts how the atoms share the space.", "Our own script averages the atoms' charges, and gives any maximum of the density on a bond between two like atoms of a non-metal or metalloid to those atoms.", "Electrons between the atoms, as in an electride, count as an atom's unless the density has a maximum there.", "The remaining notes are on the crystal's structure and ground state.", "r²SCAN puts the magnetic metals Cr, Fe and Co too low in energy beside many of their compounds, so one that has been made can seem unstable, most of all where that element is among its competing phases.", "r²SCAN can give a metal moments that are too large, or that the real one lacks, and can choose the wrong order."], "caution": "The crystal's structure or ground state is in some doubt; see the notes after the results.", "structure": {"cell": {"a": 5.033, "c": 4.089}, "sites": [["Fe", "1a", 0, 0, 0], ["Ni", "3j", 0.5012, 0.4988, 0], ["Ni", "3k", 0.8302, 0.1698, 0.5], ["Rh", "1d", "1/3", "2/3", 0.5]], "relaxed_in": "r²SCAN", "starting_structure": "a calculated one from the Alexandria database"}, "values": {"mean_charges_e": {"Fe": 0.54, "Ni": -0.04, "Rh": -0.3}, "mean_basin_volumes_Å3": {"Fe": 10.4, "Ni": 10.8, "Rh": 14.2}}, "ground_state": {"method": "r²SCAN", "program": "our DFT code", "energy_above_hull_meV_per_atom": 31, "magnetic_order": "ferromagnetic"}, "notes_on_the_results": {"notes": ["The remaining notes are on the crystal's structure and ground state.", "The ground state leaves out spin–orbit coupling, which is strong on Rh, and can change or remove the moments, and with them the order and any gap."]}, "run_times": {"this_property": ["Our DFT code, r²SCAN single point with Bader charges (8 atoms, 1,200 k-points, spin-polarised): 5.5 min on 4 vCPUs (Intel Xeon)."]}}